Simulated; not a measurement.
{"formula": "SrCa3Sn12", "space_group": "P4/mmm", "property": "electric field gradients and quadrupole couplings", "method": {"name": "r²SCAN", "program": "dft", "known_error": "In our tests on 74 crystals, 83 quadrupole couplings of various elements lay typically 10% from the measured ones, and within 25% four times in five, though small ones can be far off."}, "notes": ["The gradients are for atoms at rest. Vzz is the tensor's principal value of largest size. A coupling is the size of eQVzz/h, for the isotope's tabulated quadrupole moment Q (Stone, IAEA, INDC(NDS)-0833, 2021). A site's number counts its element's sites in the structure's order.", "Spin–orbit coupling is left out, which can move the gradients at and beside Sn. In our tests it moved some heavy elements' by next to nothing, and Bi's in Bi₂Se₃ by over half.", "The remaining notes are on the crystal's structure and ground state.", "r²SCAN puts grey tin, the reference for Sn, about 0.1 eV per atom too far below white tin, the metal (against the real difference in Mehl et al., arXiv:2010.07168). So a metal's formation energy can be about 0.1 eV too high for each Sn atom, as our fit to measured intermetallics also finds, with a wide scatter. That changes its energy above the hull only where elemental Sn is a competing phase."], "structure": {"cell": {"a": 4.766, "c": 19.052}, "sites": [["Sr", "1a", 0, 0, 0], ["Ca", "1b", 0, 0, 0.5], ["Ca", "2g", 0, 0, 0.2525], ["Sn", "1c", 0.5, 0.5, 0], ["Sn", "1d", 0.5, 0.5, 0.5], ["Sn", "2h", 0.5, 0.5, 0.2526], ["Sn", "4i", 0, 0.5, 0.1294], ["Sn", "4i", 0, 0.5, 0.3763]], "relaxed_in": "r²SCAN", "starting_structure": "a calculated one from the Alexandria database"}, "values": {"sites": {"Sr": {"Vzz_1e21_V_per_m2": 0.8, "asymmetry": 0.0, "isotope": "87Sr", "quadrupole_coupling_size_MHz": 5.88, "highest_NQR_line_MHz": 0.98}, "Ca1": {"Vzz_1e21_V_per_m2": -0.07, "asymmetry": 0.0, "Vzz_axis": "along c", "isotope": "43Ca", "quadrupole_coupling_size_MHz": 0.069, "highest_NQR_line_MHz": 0.015}, "Ca2": {"Vzz_1e21_V_per_m2": -0.15, "asymmetry": 0.0, "Vzz_axis": "along c", "isotope": "43Ca", "quadrupole_coupling_size_MHz": 0.148, "highest_NQR_line_MHz": 0.032}, "Sn1": {"Vzz_1e21_V_per_m2": 16.1, "asymmetry": 0.0}, "Sn2": {"Vzz_1e21_V_per_m2": 12.5, "asymmetry": 0.0}, "Sn3": {"Vzz_1e21_V_per_m2": 11.9, "asymmetry": 0.0}, "Sn4": {"Vzz_1e21_V_per_m2": 13.2, "asymmetry": 0.02}, "Sn5": {"Vzz_1e21_V_per_m2": 13.1, "asymmetry": 0.02}}}, "ground_state": {"method": "r²SCAN", "program": "dft", "energy_above_hull_meV_per_atom": 61, "magnetic_order": "none"}, "notes_on_the_results": {"notes": ["At Ca1, a coarser mesh of k-points changes the gradient by 13%.", "At Ca2, a coarser mesh of k-points changes the gradient by 10%.", "At Sr, Sn1, Sn2, Sn3, Sn4 and Sn5, a coarser mesh of k-points may change the gradient by up to a quarter, or by 0.04 × 10²¹ V/m² where it is small."]}, "run_times": {"this_property": ["r²SCAN single point with electric field gradients, 2 runs (16 atoms): 17 s (256 k-points) and 19 s (484 k-points) on 16 vCPUs (Intel Xeon)."]}}